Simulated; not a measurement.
{"formula": "Tl2ReBr6", "space_group": "P-1", "property": "band gap", "method": {"name": "HSE06, without phonons or spin–orbit coupling", "program": "dft", "known_error": "In our one test on a magnet of a 4d or 5d metal HSE06's gap was about 2 eV wider than the measured one, and in 44 magnetic insulators of 3d metals it missed by 0.7 eV on average."}, "notes": ["Whether the gap is direct is judged in the zone of the magnetic cell, which is twice as large as the crystal's primitive cell and folds its bands.", "Spin–orbit coupling, which is left out, may change this gap.", "The remaining notes are on the crystal's structure and ground state.", "The magnetic orders were compared without spin–orbit coupling, which is strong on Re, and can change which is lowest.", "r²SCAN+rVV10 can choose the wrong magnetic order, or give one to a crystal that really has none."], "caution": "The crystal's structure or ground state is in some doubt; see the notes after the results.", "structure": {"cell": {"a": 6.043, "b": 7.199, "c": 7.202, "alpha": 60.17, "beta": 89.89, "gamma": 89.39}, "sites": [["Tl", "2i", 0.1972, 0.3307, 0.3347], ["Re", "1a", 0, 0, 0], ["Br", "2i", 0.2342, 0.3288, 0.8535], ["Br", "2i", 0.2375, 0.817, 0.3301], ["Br", "2i", 0.2379, 0.8512, 0.8175]], "relaxed_in": "r²SCAN+rVV10", "starting_structure": "a calculated one from the Alexandria database"}, "values": {"band_gap_eV": 2.49, "gap_type": "indirect", "least_direct_gap_eV": 2.62, "band_gap_with_spin_orbit_eV": null}, "ground_state": {"method": "r²SCAN+rVV10", "program": "dft", "energy_above_hull_meV_per_atom": 26, "band_gap_eV": 1.61, "band_gap_with_spin_orbit_eV": 1.39, "magnetic_order": "antiferromagnetic"}, "notes_on_the_results": {"notes": ["HSE06 with spin–orbit coupling isn't set up here for magnets. The change that the coupling makes in r²SCAN+rVV10 would leave a gap of 2.27 eV, but what it does to this partly filled shell there needn't hold in HSE06.", "The remaining notes are on the crystal's structure and ground state.", "The crystal's relaxation began in space group C2/m with 9 atoms in the primitive cell, and didn't keep that symmetry.", "The crystal lies 26 meV per atom above another structure of this formula, one from our own calculations in space group Fm-3m.", "A non-collinear magnetic order, of which none was calculated, is likely to be lower."]}, "run_times": {"this_property": ["HSE06 single point with band energies (18 atoms, 18 k-points, bands at 7 k-points, spin-polarised): 61 s on 32 vCPUs (Intel Xeon)."]}}